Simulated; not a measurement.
{"formula": "BaZn3Sn4O12", "space_group": "Im-3", "property": "point defect", "of": {"defect": "Li on Zn's site"}, "method": {"name": "HSE06 supercell at one k-point, with the atoms held where r²SCAN left them after a search in PBEsol, and corrected for its size", "program": "VASP 6.6.1, with our DFT code for the band gap and the permittivities, and pydefect 0.10.1 for the correction", "known_error": "Only two deep acceptors' levels were checked, which were 0.06 and 0.13 eV deeper than measured; it binds localised holes less deeply than our study in r²SCAN, by up to 2 eV in the widest gaps."}, "notes": ["Charges from +1 to −1 were calculated, in a supercell of 80 atoms whose images lie 11.0 Å apart. There, at one mean-value k-point, away from Γ, VASP relaxed eight defect structures with PBEsol, and then, with r²SCAN, the best at each charge that the defect held. A relaxation stops, often at its first step in the second functional, once it is predicted to gain under 4 meV more in the first or 8 meV in the second, and that gain is counted. One that runs out of steps may have up to 50 meV left. The size correction (after Kumagai and Oba) uses a static permittivity of 22.", "VASP then ran HSE06 on three of the defect's structures and on the perfect cell, with the atoms held. Those are the states that were stable in r²SCAN or might become so, and the hybrid hasn't tested any other charge. The valence-band top is the perfect cell's highest level, moved by r²SCAN's step from its k-point to the true top, and the gap of 3.0 eV is HSE06's by our DFT code. These values leave out spin–orbit coupling, which hardly changes the ground state's gap.", "This Li has no valence electron left to give once the defect's charge is −1, so at +1 the further holes are on the host's atoms. Only the nearest neighbours are listed, so longer bonds may be left out.", "The remaining notes are on the crystal's structure and ground state.", "The gap of an oxide of Zn, Cd, In or tetravalent Sn in r²SCAN is often half the real one."], "caution": "Some of these results are doubtful; see the notes after them.", "structure": {"cell": {"a": 7.794}, "sites": [["Ba", "2a", 0, 0, 0], ["Zn", "6b", 0, 0.5, 0.5], ["Sn", "8c", 0.25, 0.25, 0.25], ["O", "24g", 0, 0.1814, 0.3104]], "relaxed_in": "r²SCAN", "starting_structure": "a calculated one from the Alexandria database"}, "values": {"host_band_gap_eV": 2.95, "stable_charges": null, "transition_levels": [{"charges": "+1/-1", "above_valence_band_eV": null, "below_conduction_band_eV": null}]}, "ground_state": {"method": "r²SCAN", "program": "our DFT code", "energy_above_hull_meV_per_atom": 79, "magnetic_order": "none"}, "notes_on_the_results": {"notes": ["The study in r²SCAN has these doubts. A hole traps itself beside it by 0.70 eV, and in the perfect crystal by 0.60 eV, so the defect hardly binds it, and the energy and levels at a charge of 0 aren't counted. The hybrid ran only on its structures, so a level beside a charge of 0 isn't settled here either.", "As the Fermi level rises through the gap, the defect's charge seems to go from +1 to −1. (+1/−1) isn't settled, and came out 0.72 eV above the valence-band top and 2.23 eV below the conduction-band bottom. It takes more than one electron at once (negative U), and there the charge 0 lies 0.14 eV higher.", "Counting from the valence-band top, the study from r²SCAN's energies, in the same gap, has (+1/0) at 0.70 eV; (0/−1) at 0.70 eV. That study's energy at a charge of 0 isn't plain r²SCAN's, whose self-interaction tends to spread a carrier. The trapped hole's energy is taken from its orbital, as calculated in the same structure without that carrier. Not all of that study's levels are settled.", "At a charge of −1, it has 4 O at 2.06 to 2.10 Å, where Zn had 4 O at 2.04 Å. At a charge of +1, it has 4 O at 1.89 to 2.00 Å, where Zn had 4 O at 2.04 Å, and lies 0.3 Å off the site, and two O have formed a bond of 1.56 Å.", "At a charge of +1, HSE06 leaves a force of 1.2 eV/Å, net of any in the perfect cell, on an atom, so that state might gain up to some tenths of an eV by relaxing. With self-interaction taken out, the study in r²SCAN traps a hole 0.70 eV from the valence-band top, at a charge of 0. Methods can differ by half an eV or more on such a carrier, even on one structure.", "HSE06 often makes so wide a gap too narrow, by a few tenths of an eV or, in the widest, by over 2 eV, so levels may lie further from one edge or both than is given, and one just inside the true gap may be missed."]}, "run_times": {"this_property": ["Our DFT code, r²SCAN single point (20 atoms, 32 k-points): 7 s on 4 vCPUs (Intel Xeon).", "Our DFT code, HSE06 single point with band energies (20 atoms, 32 k-points, bands at 1 k-point): 53 s on 16 vCPUs (Intel Xeon).", "Our DFT code, r²SCAN single point with band energies (20 atoms, 5×5×5 k-mesh, bands at 4 k-points): 11 s on 4 vCPUs (Intel Xeon).", "Our DFT code, r²SCAN DFPT Γ-point phonons, permittivity and Born charges with their ground state (20 atoms, 4×4×4 k-mesh, further k-points of its own for the field's response): 71 s on 16 vCPUs (Intel Xeon).", "Our DFT code, r²SCAN DFPT Γ-point phonons with their ground state (20 atoms, 256 k-points): 1.7 min on 16 vCPUs (Intel Xeon).", "pydefect, finite-size charge corrections, 13 runs: 1 to 3 s each on 4 vCPUs, summing to 31 s.", "Its runs, timed or not, include those on the perfect crystal, and the semilocal search for the defect's structures."]}}